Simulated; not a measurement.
{"film": "amorphous In–Ga oxide (In:Ga = 1:1)", "defect": "an oxygen vacancy", "method": "Plane-wave PAW DFT in VASP 6.6.1, with the potentials In_d, Ga_d_GW, Zn, O and H, at 450 eV, in a periodic amorphous cell of about 72 metal atoms, made self-consistent at the one k-point (¼, ¼, ¼). Each run begins with a rough one in PBEsol, which in a charged cell gives a BRMIX warning, as it starts from neutral atoms. Every run is a single point at a structure that r²SCAN relaxed in our DFT code, in a cell that a learned potential had quenched. A defect's structure is a minimum from a search about one site. It needn't be the lowest there, nor its charge the stable one. The cell has one defect for about 100 O, and a uniform background cancels any charge. Its O are matched to the perfect film's by the least movement, which also names any vacant site, and a distance from the defect is from the nearest of that site and its H. The O K edge is the absorption of X-rays by one O's 1s electron, in the dipole approximation, as the mean of three polarisations. The cell is made self-consistent, without spin, with a whole 1s electron or half of one taken from that O and from the cell, in the meta-GGA r²SCAN or LAK. With that density held, the empty levels are found at four special k-points. A line's energy is its level, plus the cost in total energy of the whole hole in the same functional, plus one constant for each method, which puts crystalline ZnO's highest peak at 537.6 eV, the median of seven published spectra, which span 1.1 eV. Lines are Gaussians, 1 eV wide at half height, and there are no vibrations or excitations of a second electron. Everything is for 528 to 548 eV. The edge is where the cross-section first reaches 0.25 Mb, the mean energy is weighted by it, and a peak is a maximum that stands out by 3% of the highest. An initial-state shift is the depth of r²SCAN's 1s level with no hole, less the mean in the perfect cell. For that, the levels of the half of the atoms that lie furthest from the defect are aligned with the perfect cell's. The O is the hydroxyl's, or at a vacancy the one within 4 Å whose level the vacancy changes most, up or down. It's compared with the O at the same site of the perfect film. A film's spectrum would be the mean over all its O. In, Ga and Zn count as bonded to O within 2.65, 2.35 and 2.5 Å, and to H within 2.45, 2.2 and 2.25, and H to O within 1.3.", "film's_making": "The film is modelled by 8 cubic, periodic and stoichiometric cells of 180 atoms, with no surface and no hydrogen of their own. A learned potential cooled each from a melt, at 10 K/ps from 1,900 to 700 K, at no pressure. r²SCAN relaxed the cells to zero pressure, though a cube keeps a shear stress of about 1 GPa, and aged them: it put a vacancy (neutral, and +2) or a proton at each O, or a hydride beside each metal atom, relaxed, undid that and relaxed again, and kept any form that was over 0.04 eV lower with no O–O or metal–metal bond. A wider search can still find lower ones. A sputtered or ALD film isn't made so, and its structure may differ.", "known_errors": "At three sites in r²SCAN with a whole hole, a 3×3×3 mesh in place of the four k-points changed the cross-section by 1% on average, and moved the edge and peaks by at most 0.1 eV, though a faint peak can come or go. No larger cell was tried, and no second code has repeated a spectrum.", "lab_check": "Six measured peaks of crystalline β-Ga₂O₃, In₂O₃ and Mg(OH)₂ were compared with our nearest ones. On the scale that we had fixed beforehand, from the highest peaks of ZnO and MgO, r²SCAN's with a whole hole were 1.0 eV off on average, or 30% of the peaks' spacing, which misses our bar of 15%. That matched different peaks of MgO, so after seeing the spectra we set the scale here on ZnO alone. On it the miss is 0.5 eV (15%) with a whole hole in either functional, which is no fresh test. Half a hole does as well on the oxides, but gives no separate first peak in the hydroxide. The heights weren't checked, and we found no measured spectrum of a film like these or of a defect.", "series": "O K edges: oxygen vacancies in amorphous In–Ga oxide (In:Ga = 1:1)", "cell": {"name": "cell 6, site 122", "atoms_with_no_defect": "In36 Ga36 O108", "side_Å": 13.23, "film's_density_g/cm³": 6.02}, "charge": "0", "metals_about_the_vacant_site_in_the_perfect_film": "In3Ga", "atoms_within_4_Å_of_the_defect_or_described_below,_by_their_numbers_in_this_cell,_xyz_in_Å": "the vacant site: 0.00 0.00 0.00; In 0: 0.85 -0.02 -1.52; In 3: -1.75 0.43 0.83; O 103: 2.04 -0.60 0.73; In 30: 0.47 -2.12 0.93; Ga 49: 1.49 0.95 1.63; O 99: -0.27 1.40 2.10; O 177: -1.51 -1.72 1.72; O 101: -2.87 -0.92 -0.36; O 87: -2.42 1.82 -0.84; O 148: 2.17 2.27 0.55; O 132: 1.28 -2.17 -1.96; O 174: -0.61 -0.76 -3.11; O 110: 0.15 1.70 -2.89; Ga 60: -1.10 2.69 -1.82; O 133: 0.68 -1.59 3.04; O 85: 2.98 0.64 -1.81; O 86: -0.11 3.86 -0.84; Ga 39: -3.09 -2.37 0.88", "about_this_form": ["In r²SCAN this form's highest filled level lies 0.3 to 0.7 eV under the conduction edge. "], "O": "atom 103", "is": "the most changed O within 4 Å", "neighbours_(and_how_many_O_each_metal_has)": "Ga at 1.88 Å (4 O), Ga at 1.98 Å (5 O), In at 2.20 Å (5 O), In at 2.61 Å (5 O)", "from_the_defect_Å": 2.25, "in_the_perfect_film": "Ga at 1.87 Å (5 O), Ga at 1.91 Å (5 O), In at 2.25 Å (6 O)", "moved_from_there_Å": 0.21, "initial-state_shift_in_r²SCAN_eV": 0.28, "of_which_the_change_from_the_perfect_film_eV": 0.93, "absorption_in_the_perfect_film": {"cross-section_in_Mb_at_every_0.5_eV_from_528_eV": {"r²SCAN, whole hole": "0.00 0.00 0.00 0.00 0.00 0.01 0.05 0.13 0.27 0.47 0.63 0.75 0.82 0.85 0.72 0.55 0.51 0.52 0.60 0.79 0.96 0.90 0.83 0.90 0.94 0.85 0.69 0.54 0.45 0.44 0.42 0.37 0.33 0.33 0.35 0.34 0.31 0.30 0.34 0.37 0.39", "r²SCAN, half a hole": "0.00 0.00 0.00 0.00 0.02 0.05 0.10 0.18 0.32 0.46 0.55 0.63 0.77 0.84 0.78 0.66 0.57 0.52 0.60 0.85 0.96 0.91 0.96 1.09 1.13 1.09 0.95 0.77 0.69 0.65 0.56 0.44 0.41 0.43 0.42 0.37 0.34 0.37 0.40 0.42 0.47", "LAK, whole hole": "0.00 0.00 0.00 0.00 0.00 0.02 0.06 0.14 0.28 0.45 0.59 0.70 0.79 0.85 0.72 0.56 0.51 0.49 0.57 0.78 0.92 0.85 0.79 0.85 0.90 0.83 0.68 0.53 0.45 0.43 0.42 0.37 0.33 0.32 0.33 0.32 0.30 0.30 0.34 0.37 0.38"}, "peaks_in_eV_(and_Mb)": {"r²SCAN, whole hole": "534.4 (0.86), 538.1 (0.97), 539.9 (0.94), 545.1 (0.35)", "r²SCAN, half a hole": "534.5 (0.84), 538.0 (0.96), 539.9 (1.13)", "LAK, whole hole": "534.4 (0.86), 538.0 (0.92), 540.0 (0.90)"}, "edge_eV": {"r²SCAN, whole hole": 531.95, "r²SCAN, half a hole": 531.78, "LAK, whole hole": 531.92}, "mean_energy_eV": {"r²SCAN, whole hole": 538.89, "r²SCAN, half a hole": 539.21, "LAK, whole hole": 538.9}}, "absorption_with_the_defect": {"cross-section_in_Mb_at_every_0.5_eV_from_528_eV": {"r²SCAN, whole hole": "0.00 0.00 0.00 0.00 0.00 0.02 0.07 0.24 0.51 0.62 0.61 0.65 0.67 0.76 0.83 0.80 0.72 0.70 0.72 0.80 0.96 1.00 0.86 0.76 0.73 0.66 0.54 0.42 0.34 0.31 0.30 0.31 0.34 0.33 0.30 0.29 0.28 0.27 0.26 0.26 0.29", "r²SCAN, half a hole": "0.00 0.00 0.00 0.00 0.02 0.08 0.18 0.39 0.59 0.58 0.52 0.54 0.60 0.76 0.90 0.89 0.84 0.78 0.78 0.93 1.14 1.11 1.01 1.04 1.04 0.91 0.73 0.55 0.45 0.40 0.40 0.42 0.41 0.37 0.35 0.34 0.32 0.29 0.27 0.30 0.34", "LAK, whole hole": "0.00 0.00 0.00 0.00 0.00 0.02 0.09 0.27 0.52 0.58 0.58 0.60 0.62 0.76 0.84 0.79 0.71 0.68 0.68 0.77 0.93 0.95 0.81 0.72 0.70 0.65 0.54 0.41 0.34 0.31 0.30 0.30 0.32 0.31 0.29 0.28 0.27 0.27 0.26 0.26 0.29"}, "peaks_in_eV_(and_Mb)": {"r²SCAN, whole hole": "535.1 (0.84), 538.3 (1.01), 544.0 (0.34)", "r²SCAN, half a hole": "532.2 (0.60), 535.2 (0.91), 538.2 (1.16), 539.7 (1.06)", "LAK, whole hole": "535.0 (0.84), 538.3 (0.97), 544.1 (0.33)"}, "edge_eV": {"r²SCAN, whole hole": 531.53, "r²SCAN, half a hole": 531.2, "LAK, whole hole": 531.46}, "mean_energy_eV": {"r²SCAN, whole hole": 538.32, "r²SCAN, half a hole": 538.52, "LAK, whole hole": 538.31}}, "change_from_the_perfect_film_eV": {"edge": {"r²SCAN, whole hole": -0.42, "r²SCAN, half a hole": -0.58, "LAK, whole hole": -0.46}, "mean energy": {"r²SCAN, whole hole": -0.57, "r²SCAN, half a hole": -0.69, "LAK, whole hole": -0.58}}, "run_times": ["r²SCAN ground state, with core levels and field gradients, in VASP, 2 runs (179 to 180 atoms): 530 to 664 s each on 16 vCPUs (AMD EPYC).", "r²SCAN single point with a core hole, and its absorption at that density, in VASP, 2 runs (179 to 180 atoms): 2,589 to 5,117 s each on 16 vCPUs (AMD EPYC, Intel Xeon).", "r²SCAN single point with half a core hole, and its absorption at that density, in VASP, 2 runs (179 to 180 atoms): 2,539 to 2,586 s each on 16 vCPUs (AMD EPYC).", "LAK single point with a core hole, and its absorption at that density, in VASP, 2 runs (179 to 180 atoms): 2,371 to 2,781 s each on 16 vCPUs (AMD EPYC, Intel Xeon).", "LAK ground state, with core levels and field gradients, in VASP, 2 runs (179 to 180 atoms): 628 to 1,495 s each on 16 vCPUs (AMD EPYC)."]}